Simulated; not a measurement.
{"formula": "FeAl2O4", "space_group": "Fd-3m", "property": "the elastic constants, and the bulk, shear and Young's moduli", "method": {"name": "small strains, starting from the crystal as relaxed in PBEsol", "program": "our DFT code", "run_in": "PBEsol", "as_run": ["Our DFT code strained the relaxed crystal, in PBEsol."], "in_general": "The cell is strained slightly along each independent direction, its atoms are relaxed, and the elastic constants are read from the stresses, in the ground state's own method and magnetic order. The moduli are Hill's means for a dense polycrystal at 0 K. They say how a perfect crystal gives at first, and nothing of when it yields or breaks. Our DFT code, VASP or ABINIT gives the forces and stresses, and our own scripts fit the constants to them. Outside our DFT code they also relax the atoms, and they correct VASP's stress for its cutoff.", "caveats": ["The ground state's runs didn't search the filling of the open d or f shell, so a state of lower energy, perhaps with a gap, may have been missed."]}, "notes": ["Our DFT code strained the relaxed crystal, in PBEsol."], "structure": {"origin_choice": 2, "cell": {"a": 8.129}, "sites": [["Fe", "8a", 0.125, 0.125, 0.125], ["Al", "16d", 0.5, 0.5, 0.5], ["O", "32e", 0.2646, 0.2646, 0.2646]], "relaxed_in": "PBEsol", "starting_structure": "a calculated one from the Materials Project"}, "values": {"bulk_modulus_in_GPa": 198, "shear_modulus_in_GPa": 76, "Young's_modulus_in_GPa": 203}, "notes_on_the_results": {"notes": ["Elastic constants in GPa (atoms relaxed under strains of about 2%): C₁₁ = 262, C₁₂ = 166, C₄₄ = 105.", "A polycrystal, by Hill's mean: bulk modulus 198 GPa, shear modulus 76.4 GPa, Young's modulus 203 GPa, Poisson's ratio 0.33."]}, "run_times": {"this_calculation": ["Our DFT code, PBEsol relaxation in a fixed cell for the elastic constants, 3 runs (14 atoms, 12×12×12 k-mesh, spin-polarised): from 23 s (3 steps) to 5.2 min (5 steps) on 16 vCPUs, summing to 8.4 min."]}}